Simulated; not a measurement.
{"formula": "Na2Ca3PaS6", "space_group": "C2/m", "property": "magnetic ordering temperature, exchange couplings and magnons", "method": {"name": "r²SCAN fit to collinear orders' energies, with a classical Monte Carlo", "program": "The DFT code and UppASD 6.0.2", "known_error": "Our tests had too few crystals with such spins to give its error."}, "notes": ["These values belong to the calculated collinear order, which may well not be the real one, and another order would have others.", "The couplings are from the energies of collinear orders, with the relaxed crystal held. 10 runs were made, in cells of up to 24 atoms. The k-meshes have 40 to 50 points.", "The Curie–Weiss temperature is much rougher than an ordering temperature, and can have the wrong sign where couplings compete.", "With the same couplings, quantum spins S would have mean-field and Curie–Weiss temperatures (S + 1)/S times as large as these classical ones.", "The remaining notes are on the crystal's structure and ground state.", "Few compounds of Pa have been made, so a missing competing phase is likelier than usual.", "A partly filled 5f shell has several states in r²SCAN, and a calculation can end in one that is up to 0.1 eV per atom above the lowest, with another gap and another ranking of the magnetic orders.", "r²SCAN puts the filled 5f levels of protactinium too high and the empty ones too low, so the real gap may be much wider than r²SCAN's.", "With spin–orbit coupling a gap in r²SCAN is usually too narrow, so it needn't be nearer the real one than the gap without.", "r²SCAN can choose the wrong magnetic order, or give one to a crystal that really has none."], "caution": "The crystal's structure or ground state is in some doubt; see the notes after the results.", "structure": {"cell": {"a": 6.997, "b": 12.094, "c": 6.961, "beta": 109.59}, "sites": [["Na", "4g", 0, 0.1658, 0], ["Ca", "2c", 0, 0, 0.5], ["Ca", "4h", 0, 0.33, 0.5], ["Pa", "2b", 0, 0.5, 0], ["S", "4i", 0.2662, 0, 0.2479], ["S", "8j", 0.243, 0.3407, 0.2519]], "relaxed_in": "r²SCAN", "starting_structure": "a calculated one from the Alexandria database"}, "values": {"curie_temperature_K": null}, "ground_state": {"method": "r²SCAN", "program": "dft", "energy_above_hull_meV_per_atom": 8, "magnetic_order": "ferromagnetic", "kind_of_order_is_decided_in_this_method": false}, "notes_on_the_results": {"notes": ["Because of the f moments of Pa, none of the figures below is given as a value.", "They are fitted to E = −Σ J e·e over pairs of unit vectors, so a positive J favours parallel spins. There are 5 couplings, out to 9.0 Å, which take in those of longer bonds. They have as many terms as there are energies, so nothing tests the fit. The spins are Pa 1.0 μB, by the orders' net moments. Spin–orbit coupling is left out, and the functional describes the f moments of Pa badly, so what follows may be far from the truth.", "The chief couplings in meV, each with the first atom's number of such neighbours: Pa–Pa +0.17 (2 at 6.96 Å), +0.06 (2 at 6.99 Å), +0.05 (4 at 6.99 Å), −0.05 (2 at 8.05 Å), −0.02 (4 at 9.00 Å).", "All of one atom's couplings add up to: Pa +0.47 meV.", "Cooled in UppASD, the model ends in a spiral with a period of about 33 Å, 0.01 meV per spin below this order. That gain is 3.3% of the cooled state's energy. In that state the Pa–Pa pairs at 6.99 Å that are parallel in this order have a mean cosine of +0.78, and the Pa–Pa pairs at 8.05 Å that are parallel in this order have a mean cosine of +0.08.", "In a classical Monte Carlo (UppASD) the cooled state orders at 0.97 K, against 1.9 K in mean field. That state isn't the collinear order that was calculated. The Curie–Weiss temperature is +1.8 K for these classical spins.", "The remaining notes are on the crystal's structure and ground state.", "The ground state's moments on protactinium are the spins alone, without the orbital moments that spin–orbit coupling brings. The real moments on protactinium, and their order, may be quite different, or they may vanish.", "The magnetic order is undecided, since the lowest states are too close to rank with confidence.", "The gap depends on the order: in r²SCAN and on the same k-points, another state, with opposed spins and no net moment, has a gap that is 0.09 eV wider."]}, "run_times": {"this_property": ["r²SCAN single point, 10 runs (24 atoms, spin-polarised): from 7 s (40 k-points) to 49 s (50 k-points) on 16 vCPUs, summing to 3.5 min.", "UppASD, classical Heisenberg Monte Carlo temperature scan with the model's ground state (1 spin and 7 couplings per cell, supercells of some thousands of spins): 19 s on 16 vCPUs (Intel Xeon).", "Together these used 61 vCPU-minutes."]}}